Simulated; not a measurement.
{"material": "amorphous SiO₂/largely crystalline HfO₂ with an oxide layer of Lu, at 3.6×10¹⁴ cations/cm²", "family": "thinner and thicker dipole layers between amorphous silica and largely crystalline hafnia", "design": {"dopant": "Lu", "codopant": null, "share": 50, "cations": 4}, "added_cations_1e14_per_cm2": {"Lu": 3.63}, "method": "Learned potentials made this structure. NEP89 quenched the two films, and PET-MAD relaxed them, and then, with every mass set to 25 u, melted the middle of the stack at 5000 K, held it at 3200 K for 4.5 ps, cooled it to 1400 K in 9 ps and then to 100 K, and relaxed it. r²SCAN at 500 eV (PAW, Γ point, dipole correction) then relaxed it for up to 12 steps, towards 0.12 eV/Å. Atoms tagged 0 stayed where the potentials put them, and those tagged 2 moved as one body. The undoped stacks' and crystalline oxides' values were calculated beforehand in the DFT code, with the same PAW files. A threshold shift is the vacuum step of a blank, which is the same stack with a layer of HfO₂, less this stack's. The blank's layer has as many cations as this one. What HSE06 adds to the blank is taken from a blank with eight. No cell was tested for whether bonds still join the silica to the hafnia.", "check_against_measurements": "At this dose the method failed its check. With La, Al and Y, mean shifts from the blank were 0.165 V off, where predicting no shift gives 0.166, though the three came out in the measured order. From the stack with no layer, which wasn't the check's zero, they were 0.05 V off. The measured values were interpolated or scaled from other doses, and the other elements and quantities are unchecked at this one. No measured shift was compared for Lu.", "limits": "There is no silicon channel, gate metal or fixed charge, and the layer was put at the interface by hand. The potentials have no explicit long-range electrostatics. PET-MAD's energies favour large dipoles more than r²SCAN's do, so it probably exaggerates differences between layers. The slab's free faces can set its gap. The melt's height is fixed by an assumed volume for each oxide, which the added thickness mostly repeats.", "note": "This is one small glass. Its step scatters from glass to glass by 0.6 to 1.2 V, depending on the layer, so only the mean of many is a prediction. A state's shares are as the DFT code divides it among the atoms, and another division would give other shares.", "zero_of_the_shifts": "The blank only adds HfO₂ to HfO₂, which should shift nothing, yet its vacuum step lies 0.21 ± 0.05 V from that of the stack with no layer, for an unknown cause. So the zero of these shifts is unsure by about that much, and those from the blank were mostly more negative than the measured ones. This layer's mean shift is negative from the blank and positive from the stack with no layer, so the calculation doesn't show which way it moves a threshold.", "threshold_shift_of_all_cells_V": {"mean": -0.047, "standard_error": 0.087, "cells": 128, "mean_from_the_stack_with_no_layer": 0.166}, "r2SCAN": {"vacuum_step_hafnia_less_silica_eV": 0.287, "slab_gap_eV": 2.278, "highest_filled_state_shares": {"O": 0.87, "Si": 0.0, "Hf": 0.02, "Lu": 0.11}, "lowest_empty_state_shares": {"O": 0.49, "Si": 0.49, "Hf": 0.0, "Lu": 0.02}, "threshold_shift_V": -1.954, "largest_force_left_eV_per_angstrom": 0.089, "dopants": {"Lu": {"effective_coordination_number": 5.05, "oxygen_bond_angstrom": 2.171, "share_of_its_oxygens_on_Si": 0.39, "share_of_its_oxygens_on_Hf": 0.67}}, "Si_O_Si_bridges": 41, "oxygens_on_one_Si": 12, "O_O_bonds": 0}, "structure_from_the_learned_potentials": {"cell_angstrom": [10.5, 10.5, 28.0], "elements": "O O O Si O O Si O O Si Si Si O O Si Si O Si O Si O Si Si Si O O Si O Si O O O Si Si O O Si O O Si O O Si O O O O O O O O O O Si O Si Si O O Si O O O O O O O O Si O O O O O O O Hf Hf Hf Hf Hf Hf O Hf O Hf O O O O Hf O Hf O O O Hf O O Hf O O O O O O Hf Hf O O O O Hf Hf O O O O O O O O O O Hf O O O O O Hf Hf Hf Hf O Hf O Hf O O O O O Hf O Lu Lu O O O O O Lu Lu", "tags": "1001000010000011101111011111001000101000010000101111001100011000011101012112222121111112122211222211221111112121212121112122212122112222121212211111111111", "positions_angstrom": [[1.312, 0.056, 12.693], [1.394, 6.51, 7.616], [8.62, 4.161, 5.359], [0.18, 6.693, 11.328], [8.257, 10.079, 8.899], [5.277, 7.773, 5.831], [3.845, 8.242, 6.399], [9.301, 0.424, 6.797], [5.057, 8.322, 10.35], [4.896, 7.31, 9.109], [1.675, 0.043, 8.985], [8.517, 4.153, 8.487], [9.757, 8.275, 7.53], [2.667, 0.768, 7.948], [8.693, 10.304, 10.535], [9.757, 2.303, 12.331], [5.555, 1.95, 14.662], [6.628, 7.547, 6.685], [4.458, 5.868, 9.743], [2.715, 0.2, 11.916], [3.765, 1.256, 12.625], [7.121, 9.268, 13.021], [4.367, 3.67, 6.402], [4.484, 8.222, 11.87], [10.137, 9.627, 10.872], [3.23, 4.151, 11.471], [1.706, 4.126, 12.093], [1.12, 7.895, 11.978], [2.022, 5.938, 6.234], [6.277, 7.185, 8.252], [7.618, 9.514, 11.465], [3.202, 4.806, 6.267], [3.911, 0.792, 6.937], [8.727, 9.536, 7.448], [5.774, 2.377, 10.31], [3.847, 7.892, 8.003], [0.351, 9.281, 12.311], [3.892, 2.138, 5.979], [4.679, 3.568, 7.991], [0.535, 7.675, 8.337], [0.061, 2.708, 6.528], [8.815, 3.548, 12.56], [7.195, 4.681, 6.029], [7.486, 8.92, 6.617], [1.434, 8.998, 8.581], [0.747, 5.16, 5.517], [9.911, 9.098, 13.592], [3.81, 9.864, 6.156], [10.468, 7.082, 9.754], [8.941, 1.329, 11.205], [5.553, 8.826, 12.895], [2.881, 1.853, 15.027], [7.202, 4.192, 7.567], [10.064, 4.243, 6.179], [9.532, 6.556, 12.456], [4.332, 5.372, 11.318], [5.148, 2.332, 8.92], [7.341, 6.294, 5.968], [0.371, 0.977, 8.784], [4.128, 1.691, 14.127], [2.431, 0.463, 10.362], [2.702, 7.331, 5.644], [9.688, 4.899, 7.63], [8.979, 2.593, 8.604], [5.714, 4.137, 5.551], [1.014, 5.324, 11.298], [5.697, 4.932, 11.99], [8.18, 4.746, 9.899], [9.943, 1.676, 7.652], [3.849, 6.74, 12.096], [5.21, 1.019, 7.933], [3.301, 9.251, 12.044], [9.894, 0.819, 22.641], [7.525, 7.892, 13.867], [2.423, 1.94, 18.279], [1.145, 3.212, 20.625], [2.897, 4.629, 21.106], [1.144, 1.966, 22.213], [8.15, 7.211, 22.216], [7.829, 5.226, 17.502], [6.397, 4.63, 21.106], [8.428, 2.373, 18.772], [10.002, 1.69, 13.838], [4.606, 8.846, 18.212], [9.596, 4.298, 18.835], [9.422, 7.157, 14.416], [4.252, 6.968, 18.173], [8.156, 8.46, 20.633], [6.367, 9.432, 19.044], [1.146, 5.74, 20.826], [9.897, 9.875, 21.119], [1.148, 8.461, 20.633], [1.068, 3.404, 18.446], [8.627, 6.972, 18.095], [9.9, 8.508, 22.595], [2.896, 8.509, 22.589], [8.146, 1.964, 22.211], [2.894, 3.262, 22.581], [0.491, 0.804, 16.138], [2.572, 5.918, 14.94], [9.895, 3.26, 22.586], [4.645, 0.491, 20.822], [9.895, 9.435, 18.717], [7.902, 0.364, 16.94], [6.51, 1.664, 18.831], [3.15, 4.964, 16.414], [4.498, 5.019, 17.973], [0.958, 2.374, 15.137], [4.648, 5.744, 20.818], [7.852, 3.156, 16.998], [6.394, 3.261, 22.577], [2.749, 4.526, 19.009], [2.894, 9.878, 21.115], [6.302, 1.682, 16.669], [2.901, 6.067, 22.634], [6.448, 4.804, 18.95], [8.148, 0.487, 20.827], [4.268, 6.925, 14.759], [0.628, 3.673, 16.506], [3.237, 10.158, 19.076], [2.896, 0.821, 22.637], [7.423, 0.023, 13.934], [1.144, 0.489, 20.828], [4.643, 3.217, 20.622], [6.395, 9.878, 21.114], [4.869, 2.972, 17.439], [6.398, 6.067, 22.633], [1.875, 4.34, 13.717], [8.152, 3.212, 20.625], [8.148, 5.74, 20.822], [6.173, 7.031, 15.313], [4.343, 1.552, 18.815], [4.644, 1.967, 22.207], [4.649, 7.213, 22.212], [9.896, 6.065, 22.638], [9.897, 4.627, 21.11], [10.274, 1.736, 18.695], [1.148, 7.212, 22.217], [0.75, 6.715, 15.363], [6.399, 8.509, 22.586], [1.968, 8.748, 17.303], [4.647, 8.466, 20.63], [6.393, 0.82, 22.635], [8.042, 8.932, 18.007], [6.002, 5.47, 16.544], [1.232, 0.074, 18.106], [0.324, 7.621, 17.427], [4.867, 0.338, 17.227], [0.816, 2.761, 11.883], [8.188, 6.03, 15.514], [9.334, 8.563, 16.128], [6.258, 8.362, 16.723], [7.204, 3.726, 11.348], [9.169, 0.006, 15.175]]}, "structure_after_r2SCAN": {"cell_angstrom": [10.5, 10.5, 28.0], "elements": "O O O Si O O Si O O Si Si Si O O Si Si O Si O Si O Si Si Si O O Si O Si O O O Si Si O O Si O O Si O O Si O O O O O O O O O O Si O Si Si O O Si O O O O O O O O Si O O O O O O O Hf Hf Hf Hf Hf Hf O Hf O Hf O O O O Hf O Hf O O O Hf O O Hf O O O O O O Hf Hf O O O O Hf Hf O O O O O O O O O O Hf O O O O O Hf Hf Hf Hf O Hf O Hf O O O O O Hf O Lu Lu O O O O O Lu Lu", "tags": "1001000010000011101111011111001000101000010000101111001100011000011101012112222121111112122211222211221111112121212121112122212122112222121212211111111111", "positions_angstrom": [[1.279, -0.104, 12.714], [1.394, 6.51, 7.616], [8.62, 4.161, 5.359], [0.058, 6.584, 11.24], [8.257, 10.079, 8.899], [5.277, 7.773, 5.831], [3.845, 8.242, 6.399], [9.301, 0.424, 6.797], [5.111, 8.261, 10.369], [4.896, 7.31, 9.109], [1.675, 0.043, 8.985], [8.517, 4.153, 8.487], [9.757, 8.275, 7.53], [2.667, 0.768, 7.948], [8.601, 10.266, 10.54], [9.68, 2.226, 12.203], [5.533, 2.008, 14.339], [6.628, 7.547, 6.685], [4.448, 5.837, 9.657], [2.63, 0.093, 11.858], [3.751, 1.113, 12.449], [6.936, 9.195, 13.005], [4.367, 3.67, 6.402], [4.372, 8.146, 11.817], [10.049, 9.6, 10.887], [3.127, 4.081, 11.239], [1.603, 4.024, 11.875], [0.985, 7.75, 11.969], [2.022, 5.938, 6.234], [6.277, 7.185, 8.252], [7.493, 9.536, 11.482], [3.202, 4.806, 6.267], [3.911, 0.792, 6.937], [8.727, 9.536, 7.448], [5.805, 2.402, 10.291], [3.847, 7.892, 8.003], [0.261, 9.165, 12.298], [3.892, 2.138, 5.979], [4.679, 3.568, 7.991], [0.535, 7.675, 8.337], [0.061, 2.708, 6.528], [8.849, 3.534, 12.505], [7.195, 4.681, 6.029], [7.486, 8.92, 6.617], [1.434, 8.998, 8.581], [0.747, 5.16, 5.517], [9.753, 8.957, 13.511], [3.81, 9.864, 6.156], [10.402, 7.078, 9.698], [8.81, 1.32, 11.098], [5.334, 8.851, 12.885], [2.833, 1.814, 14.773], [7.202, 4.192, 7.567], [10.064, 4.243, 6.179], [9.357, 6.42, 12.282], [4.228, 5.31, 11.206], [5.148, 2.332, 8.92], [7.341, 6.294, 5.968], [0.371, 0.977, 8.784], [4.093, 1.685, 13.9], [2.34, 0.52, 10.354], [2.702, 7.331, 5.644], [9.688, 4.899, 7.63], [8.979, 2.593, 8.604], [5.714, 4.137, 5.551], [0.869, 5.204, 11.092], [5.556, 4.892, 11.974], [8.158, 4.751, 9.891], [9.943, 1.676, 7.652], [3.707, 6.668, 11.958], [5.21, 1.019, 7.933], [3.133, 9.111, 11.76], [9.63, 0.476, 22.249], [7.338, 7.733, 13.654], [2.217, 1.667, 17.896], [0.88, 2.87, 20.233], [2.633, 4.287, 20.715], [0.88, 1.624, 21.821], [7.886, 6.869, 21.824], [7.611, 4.892, 17.173], [6.132, 4.288, 20.714], [8.192, 1.957, 18.39], [9.856, 1.489, 13.642], [4.362, 8.536, 17.799], [9.363, 3.977, 18.476], [9.226, 6.961, 14.268], [4.044, 6.653, 17.728], [7.892, 8.118, 20.242], [6.081, 9.148, 18.686], [0.882, 5.397, 20.434], [9.633, 9.533, 20.727], [0.884, 8.119, 20.241], [0.825, 3.097, 18.102], [8.398, 6.631, 17.82], [9.636, 8.165, 22.204], [2.632, 8.167, 22.197], [7.881, 1.622, 21.819], [2.63, 2.92, 22.19], [0.464, 0.561, 15.838], [2.36, 5.799, 14.73], [9.631, 2.918, 22.195], [4.381, 0.149, 20.43], [9.686, 9.127, 18.462], [7.808, 0.172, 16.877], [6.222, 1.375, 18.489], [2.973, 4.652, 16.029], [4.28, 4.688, 17.614], [0.873, 2.16, 14.859], [4.383, 5.401, 20.426], [7.639, 2.838, 16.661], [6.129, 2.918, 22.185], [2.488, 4.252, 18.616], [2.63, 9.535, 20.723], [6.115, 1.364, 16.311], [2.636, 5.724, 22.243], [6.195, 4.496, 18.58], [7.884, 0.145, 20.435], [4.042, 6.819, 14.559], [0.393, 3.438, 16.169], [3.02, 9.854, 18.682], [2.631, 0.479, 22.246], [7.212, -0.126, 14.036], [0.879, 0.147, 20.436], [4.379, 2.875, 20.231], [6.131, 9.536, 20.723], [4.668, 2.65, 17.043], [6.133, 5.725, 22.242], [1.76, 4.25, 13.476], [7.887, 2.87, 20.233], [7.884, 5.398, 20.431], [5.963, 6.758, 15.033], [4.129, 1.231, 18.432], [4.38, 1.625, 21.815], [4.384, 6.871, 21.821], [9.632, 5.723, 22.247], [9.633, 4.284, 20.719], [10.073, 1.413, 18.333], [0.883, 6.87, 21.825], [0.492, 6.456, 15.206], [6.134, 8.167, 22.195], [1.728, 8.427, 16.986], [4.382, 8.123, 20.239], [6.129, 0.478, 22.243], [7.812, 8.574, 17.802], [5.792, 5.154, 16.182], [1.036, -0.206, 17.81], [0.115, 7.296, 17.297], [4.664, 0.02, 16.779], [0.744, 2.627, 11.715], [7.985, 5.756, 15.22], [9.109, 8.311, 15.959], [6.107, 8.07, 16.436], [7.169, 3.767, 11.38], [9.076, -0.194, 15.12]]}, "run_times": ["melt and quench of 2 cells with the learned potential PET-MAD, 64 runs (154 atoms): 1,735 to 4,875 s each on 4 vCPUs (AMD EPYC, Intel Xeon).", "r²SCAN relaxation, 128 runs (154 atoms): 93 to 988 s each on 16 vCPUs (AMD EPYC, Intel Xeon).", "HSE06 single point, 4 runs (154 atoms): 385 to 633 s each on 16 vCPUs (AMD EPYC, Intel Xeon)."]}